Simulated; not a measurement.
{"title": "Selective deposition: binding and first reactions of Hf(OtBu)₄ [tetrakis(tert-butoxo)hafnium] on amorphous Al₂O₃ with 7.2 OH per nm²", "notation": "A star marks what is bound to the surface. OtBu is tert-butoxo.", "series": [{"series": "Selective deposition: Hf(OtBu)₄ [tetrakis(tert-butoxo)hafnium] on each surface", "what_changes": "the surface"}, {"series": "Selective deposition: each precursor on amorphous Al₂O₃ with 7.2 OH per nm²", "what_changes": "the precursor"}], "method": {"slab": "The slab was cut from a glass that the learned potential PET-MAD-S 1.6 quenched from the melt, and that r²SCAN+rVV10 relaxed to zero stress. Its lower part is held, and carries three split water molecules. That potential placed the water, and annealed the slab, and r²SCAN+rVV10 then chose among several forms. The cell holds 2 copies of that patch, and the counts and areas in its description are for one. For this record DFT relaxed all but the 104 held atoms of the slab's 222 (Al₇₂H₂₈O₁₂₂), in a periodic cell of 14.95 by 14.84 Å at 92° (2.22 nm²) that is 35 Å high.", "dft": "Plane-wave PAW DFT, with a cutoff of 540 eV (around which the plane waves fade out), the Γ point alone, Gaussian smearing of 0.01 eV and a dipole correction. Each gas is one molecule in a box, at the same cutoff. Structures were converged on r²SCAN+rVV10's own forces, to 0.03 eV/Å unless a doubt says otherwise, by our optimiser, in which a learned potential only chooses the next point. Each energy is then a single point with a search for lower electronic states, magnetic ones included. The values in HSE06-D3(BJ), optB88-vdW, rev-vdW-DF2 and ωB97M-V are such single points on r²SCAN+rVV10's structures, and not those methods' own minima or saddles.", "search_for_poses": "Poses of the whole molecule were proposed by the learned potential PET-MAD-S 1.6.0 and another learned potential, from 240 starts and by brief heating. DFT relaxed 7 of the lowest. The bound state is the lowest that stayed whole, of those and of the reactions' own starts, and a lower one may exist.", "search_for_reactions": "The sorts of reaction were chosen by rule, from the molecule's groups and the face's sites. Each was searched with the potential PET-MAD (PET-MAD-S 1.6, learned from r²SCAN without spin), with D3(BJ) added, from many docked starts at a few sites of each kind and from the lowest poses, by climbing from half-made bonds and by driving them. A second search with a learned potential proposed further paths. DFT followed the likeliest paths of the likeliest sorts, going by their tops and by how firmly their products are held. A product is its own path's, and a lower one may lie at another site. A saddle has a negative curvature in DFT, and was followed down on both sides. No barrier was searched for between the gas, the bound state and a path's own start. A lower path, or another reaction altogether, may exist.", "warnings": "The optimiser's points go through the program's interface for dynamics, which can warn of a trajectory's energy whenever the search jumps to an unrelated structure. A real change of electronic state at a given structure shows against its single point, and is then listed as a doubt.", "states": "All of these are r²SCAN+rVV10's, unless a key names another method. An atom's number is its place in the cell, and a bonded neighbour is any atom within about 1.3 times the sum of the covalent radii, which at a saddle can be a mere contact. Energies count from the surface before the step, with any arriving gas far away. An imaginary wavenumber is from DFT's curvature along a direction that the optimiser's model gave, so its size is a lower limit. A slab's gap and edges are those of the whole thin slab at its k-points, surface states and underside included, so they aren't the material's own. Where a molecule has no bound empty level, its LUMO is a state of its box. The dipole is the whole cell's, and is positive where its positive end is on top. Lists of vibrations hold the other atoms still, and so can give a smaller imaginary one. Positions are those of the molecule and the atoms that hold it, with the vacuum along +z."}, "known_errors": ["This method's transition states missed our check against measurements: r²SCAN+rVV10 put 18 of 19, mostly of small molecules on silicon and metals, lower against the gas than experiments do, and was off by 0.38 eV on average (76% of their mean size, or 3.7 decades in a rate at 250 °C), and rev-vdW-DF2 by 0.30 eV (59%). A second check judged r²SCAN+rVV10's mean errors by pass marks that we fixed beforehand. Its measurements are mostly of small molecules, and its desorptions mostly of weakly bound ones, near 200 K. The 55 free-energy barriers to desorption from metals were 22% off, mostly too high, which passes, but is no better than guessing one value for all (rev-vdW-DF2 was 30% off, mostly too low, and misses). Without Au and Ag r²SCAN+rVV10's error is 32%, which would miss. The 31 on bare oxides and graphite were 18% off, which passes (rev-vdW-DF2 was 29% off, and misses). The 20 prefactors of desorption were 1.5 decades off, mostly too high, which only just passes, but is no better than guessing one value for all. The 16 free-energy barriers to a first reaction on metals were 26% off, mostly too low, which misses (rev-vdW-DF2 was 26% off, mostly too low, and misses). The 14 free-energy barriers to a layer's decomposition on metals were 51% off, mostly too high, which misses, and is no better than guessing one value for all (rev-vdW-DF2 was 50% off, and misses). The worst was four times too high, in a perfect layer that left its fragments no free site, and 3 more layers gave no value. The 10 chances that a precursor reacts at a collision were 4.2 decades off, too high in 8, which misses, and is no better than guessing one value for all (rev-vdW-DF2 was 4.0 decades off, too high in 8, and misses). About half of those references are our estimates from the dose that saturates a face, whereas the calculation is for its best site. The 12 chances that H₂ or CH₄ reacts at a collision with a metal were 1.6 decades off, too high in 12, which passes (rev-vdW-DF2 was 1.0 decades off, too high in 10, and passes). The 43 full layers' densities were 27% off, which misses. On metals the outcome was right for 42 of 43 molecules that react on heating, and 18 of 27 that leave whole, which misses. Another 5 of its slowest cases hadn't ended. No rate was checked for a precursor of Mo, Ru or Hf, on a native oxide, or for any precursor on a layer.", "In r²SCAN+rVV10, 39 bound states moved by 0.02 eV on average (1% of the binding), and by 0.2 eV at most. The tops of 34 fastest reactions moved by 0.11 eV (11% of the barrier): four were lower by 0.1 to 0.5 eV, and three were higher, the worst by 0.8 and 1.2 eV. Once a slower reaction's top fell by 0.5 eV, which made it the fastest. Both searches share their potentials and their rules for sites, so they can miss the same path.", "Outside the rates, energies are electronic ones, extrapolated to no smearing, with no zero-point, thermal or entropy terms and no spin–orbit coupling. They hold for this slab and coverage, and the slab's size wasn't varied for this case.", "The face is one ideal slab, without steps, defects or impurities other than any that its description names, and it carries one such molecule in each cell.", "These are calculated steps on ideal slabs, and no forecast of whether or where a film grows, even where the methods agree. A rule that we built on such steps called 22 of 50 published cases of selective deposition rightly (44%), where always saying “no selectivity” gets 25.", "The Al₂O₃ slab isn't in its lowest form. The values here count from the slab as it was prepared, unless they say otherwise."], "doubts": ["This is one patch of 1.1 nm² of one glass, whose sites differ from each other and from other patches'.", "Some of these results are doubtful; see the notes after them."], "binding": {"value": {"quantity": "adsorption energy, which is negative where it binds. With its sign turned it's the barrier to desorption, if none lies in the way of adsorption", "eV": {"r²SCAN+rVV10": -2.25, "HSE06-D3(BJ)": -2.15, "optB88-vdW": -2.31, "rev-vdW-DF2": -1.75, "ωB97M-V": -2.41}, "agreement": "The slab's 5 methods with dispersion agree on the sign, and span 0.66 eV, or 29% of r²SCAN+rVV10's value."}, "relaxed_poses_above_the_lowest_in_r²SCAN+rVV10_eV": "0.00, 0.01, 0.06, 0.22, 0.30, 0.43, 0.76. These are the relaxations' own energies, before any search for a lower magnetic state.", "held_by": "1 bond between its O and the face's Al, 1 bond between its Hf and the face's O and 1 hydrogen bond between its O and the face's H", "shortest_distances_Å": {"its O to the face's Al": 1.88, "its Hf to the face's O": 2.15, "its O to the face's H": 1.55}, "its_most_stretched_bond": "Hf–O, by 13%", "states": {"the surface alone": {"bonded_neighbours_Å": {"Al177": "O179 1.82, O161 1.85, O141 1.85, O111 1.88, O155 1.93", "O211": "H214 0.96, Al149 1.71"}, "bader_charges_e": {"Al177": 2.59, "O211": -1.44}, "gap_eV": {"r²SCAN+rVV10": 4.59, "HSE06-D3(BJ)": 5.68}, "band_edges_from_the_vacuum_eV": {"r²SCAN+rVV10": {"highest_filled": -6.72, "lowest_empty": -2.13}, "HSE06-D3(BJ)": {"highest_filled": -7.6, "lowest_empty": -1.92}}, "dipole_e_Å": -0.48}, "the free molecule": {"bonded_neighbours_Å": {"Hf223": "O228 1.92, O270 1.92, O242 1.92, O256 1.92", "O228": "C225 1.41, Hf223 1.92"}, "bader_charges_e": {"Hf223": 2.64, "O228": -1.27}, "homo_lumo_gap_eV": {"r²SCAN+rVV10": 5.77, "HSE06-D3(BJ)": 6.29}}, "the bound molecule": {"bonded_neighbours_Å": {"Al177": "O179 1.81, O141 1.87, O228 1.88, O161 1.90, O155 1.99", "O211": "H214 0.96, Al149 1.86, Hf223 2.15", "Hf223": "O270 1.94, O242 1.95, O256 2.06, O211 2.15, O228 2.17", "O228": "C225 1.46, Al177 1.88, Hf223 2.17"}, "bader_charges_e": {"Al177": 2.6, "O211": -1.38, "Hf223": 2.69, "O228": -1.34, "sum over the atoms from the gas": -0.05}, "gap_eV": {"r²SCAN+rVV10": 4.21, "HSE06-D3(BJ)": 5.19}, "dipole_e_Å": -0.01}}, "vibrations": {"method": "r²SCAN+rVV10, harmonic, with imaginary wavenumbers written as negative", "moving_atoms": "C16H39HfO7", "zero_point_energy_less_the_reactants_eV": 0.18, "wavenumbers_per_cm": [3780, 3135, 3133, 3132, 3131, 3131, 3123, 3121, 3118, 3111, 3107, 3106, 3104, 3102, 3102, 3098, 3098, 3096, 3094, 3093, 3092, 3090, 3086, 3086, 3069, 3032, 3028, 3027, 3024, 3020, 3020, 3019, 3019, 3014, 3012, 3004, 2989, 2792, 2734, 1521, 1516, 1513, 1509, 1508, 1502, 1498, 1495, 1494, 1492, 1491, 1488, 1484, 1482, 1480, 1479, 1477, 1475, 1470, 1469, 1464, 1463, 1461, 1460, 1412, 1405, 1404, 1402, 1383, 1378, 1378, 1377, 1374, 1372, 1371, 1371, 1328, 1277, 1266, 1258, 1253, 1253, 1250, 1249, 1248, 1230, 1211, 1197, 1190, 1185, 1056, 1052, 1043, 1043, 1042, 1042, 1040, 1039, 1029, 996, 973, 954, 951, 947, 946, 927, 921, 919, 917, 912, 911, 910, 907, 906, 905, 903, 889, 794, 787, 775, 769, 694, 642, 586, 543, 536, 523, 518, 511, 487, 484, 483, 480, 478, 476, 469, 466, 456, 453, 421, 393, 382, 376, 373, 372, 367, 361, 357, 348, 335, 318, 313, 303, 300, 297, 288, 283, 277, 272, 269, 259, 250, 244, 242, 227, 223, 216, 208, 202, 196, 188, 172, 155, 141, 133, 122, 115, 103, 99, 94, 86, 76, 74, 70, 64, 57, 44, 43, 33, 25]}, "positions_Å": "O141 5.43 11.11 15.93; Al149 2.19 14.06 15.64; O155 7.37 12.64 14.92; O161 5.94 14.68 14.98; Al177 5.55 12.96 15.68; O179 3.77 13.18 15.51; O211 1.92 13.64 17.43; H214 1.54 12.77 17.60; Hf223 3.76 13.64 18.54; C224 6.43 13.55 19.78; C225 6.86 13.54 18.32; C226 7.84 12.40 18.11; C227 7.47 14.89 17.93; O228 5.66 13.32 17.52; H229 7.29 13.63 20.44; H230 5.79 14.41 20.01; H231 5.91 12.62 20.03; H232 8.73 12.57 18.72; H233 8.16 12.33 17.07; H234 7.40 11.45 18.40; H235 6.69 15.65 17.89; H236 7.95 14.84 16.96; H237 8.22 15.18 18.67; C238 4.53 9.64 18.84; C239 3.18 10.35 18.86; C240 2.38 9.90 20.08; C241 2.38 10.05 17.60; O242 3.41 11.75 18.89; H243 5.07 9.83 19.77; H244 4.40 8.56 18.71; H245 5.12 10.03 18.01; H246 2.22 8.82 20.03; H247 2.89 10.13 21.01; H248 1.39 10.38 20.10; H249 1.37 10.48 17.67; H250 2.89 10.49 16.74; H251 2.27 8.98 17.44; C252 4.97 16.97 19.98; C253 4.00 16.94 18.80; C254 2.58 17.21 19.29; C255 4.41 17.99 17.78; O256 4.03 15.65 18.17; H257 4.94 17.94 20.47; H258 4.70 16.20 20.70; H259 5.99 16.80 19.64; H260 2.27 16.42 19.97; H261 1.88 17.26 18.46; H262 2.53 18.17 19.82; H263 4.47 18.98 18.24; H264 5.39 17.75 17.34; H265 3.68 18.03 16.97; C266 1.51 13.20 21.54; C267 2.93 13.75 21.66; C268 3.89 12.70 22.21; C269 2.94 14.98 22.57; O270 3.36 14.15 20.37; H271 1.13 12.87 22.51; H272 0.85 13.98 21.16; H273 1.50 12.36 20.85; H274 3.54 12.32 23.17; H275 4.88 13.13 22.35; H276 3.97 11.87 21.51; H277 2.59 14.71 23.57; H278 2.28 15.76 22.17; H279 3.95 15.38 22.66"}, "reactions": [{"sort": "exchange of its OtBu with the face's O–H", "equation": "O–H* + Hf(OtBu)₄ → O–Hf(OtBu)₃* + tBuOH", "outcome": "All the structures that it had calculated, on any proposed path, were then linked to their near neighbours. The top that is given is the highest structure on the lowest such chain from the whole molecule to a product of this sort, perhaps at another site. That product is the one given on the surface. Any doubts or notes on a saddle or a path are the first search's. The by-product was then taken away and the rest relaxed by DFT, with no saddle for its leaving searched for.", "doubts": ["Its top is the highest structure on the lowest way through all that DFT's search calculated, and may be no true saddle.", "Some of these results are doubtful; see the notes after them."], "values": [{"quantity": "barrier, from the bound molecule to the approximate top", "eV": {"r²SCAN+rVV10": 0.23, "HSE06-D3(BJ)": 0.2, "optB88-vdW": 0.22, "rev-vdW-DF2": 0.25, "ωB97M-V": 0.2}, "agreement": "The slab's 5 methods with dispersion span 0.05 eV, or 22% of r²SCAN+rVV10's value."}, {"quantity": "energy of the approximate top, from the reactants apart", "eV": {"r²SCAN+rVV10": -2.03, "HSE06-D3(BJ)": -1.95, "optB88-vdW": -2.09, "rev-vdW-DF2": -1.5, "ωB97M-V": -2.21}, "agreement": "The slab's 5 methods with dispersion agree on the sign, and span 0.71 eV, or 35% of r²SCAN+rVV10's value."}, {"quantity": "reaction energy with all the products on the surface, from the reactants apart", "eV": {"r²SCAN+rVV10": -2.32, "HSE06-D3(BJ)": -2.22, "optB88-vdW": -2.4, "rev-vdW-DF2": -1.78, "ωB97M-V": -2.57}, "agreement": "The slab's 5 methods with dispersion agree on the sign, and span 0.79 eV, or 34% of r²SCAN+rVV10's value."}, {"quantity": "reaction energy with the by-product in the gas, from the reactants apart", "eV": {"r²SCAN+rVV10": -1.55, "HSE06-D3(BJ)": -1.6, "optB88-vdW": -1.56, "rev-vdW-DF2": -1.18, "ωB97M-V": -1.72}, "agreement": "The slab's 5 methods with dispersion agree on the sign, and span 0.54 eV, or 35% of r²SCAN+rVV10's value."}, {"quantity": "desorption energy of the by-product, which includes the surface's relaxation afterwards, with no barrier searched for", "eV": {"r²SCAN+rVV10": 0.77, "HSE06-D3(BJ)": 0.62, "optB88-vdW": 0.84, "rev-vdW-DF2": 0.6, "ωB97M-V": 0.86}, "agreement": "The slab's 5 methods with dispersion agree on the sign, and span 0.26 eV, or 34% of r²SCAN+rVV10's value."}], "states": [{"state": "the approximate top", "lengths_Å": {"H201–O256": 1.06, "Hf223–O199": 3.1, "O199–H201": 1.41, "Hf223–O256": 2.32}, "bonded_neighbours_Å": {"O199": "Al168 1.77, Al149 1.80", "H201": "O256 1.06", "Hf223": "O242 1.92, O270 1.94, O211 2.13, O228 2.15, O256 2.32, O179 2.53", "O256": "H201 1.06, C253 1.46, Hf223 2.32"}, "bader_charges_e": {"O199": -1.63, "H201": 0.64, "Hf223": 2.7, "O256": -1.23}, "gap_eV": {"r²SCAN+rVV10": 4.29, "HSE06-D3(BJ)": 5.29}, "dipole_e_Å": 0.04}, {"state": "the products together on the surface", "bonded_neighbours_Å": {"O199": "Al168 1.81, Al149 1.84, Hf223 2.20", "H201": "O256 0.97", "Hf223": "O270 1.93, O242 1.97, O211 2.17, O199 2.20, O228 2.22, O256 2.49", "O256": "H201 0.97, C253 1.47, Hf223 2.49"}, "bader_charges_e": {"O199": -1.61, "H201": 0.6, "Hf223": 2.7, "O256": -1.15}, "gap_eV": {"r²SCAN+rVV10": 4.12, "HSE06-D3(BJ)": 5.11}, "dipole_e_Å": 0.0}, {"state": "the product without its by-product", "bonded_neighbours_Å": {"O199": "Al168 1.80, Al149 1.82, Hf223 2.23", "Hf223": "O270 1.92, O242 1.94, O228 2.12, O211 2.19, O199 2.23, O179 2.37"}, "bader_charges_e": {"O199": -1.62, "Hf223": 2.68}, "gap_eV": {"r²SCAN+rVV10": 4.24, "HSE06-D3(BJ)": 5.22}, "dipole_e_Å": -0.28}], "vibrations_at_its_top": {"method": "r²SCAN+rVV10, harmonic, with imaginary wavenumbers written as negative", "moving_atoms": "C16H39HfO9", "zero_point_energy_less_the_reactants_eV": 0.17, "wavenumbers_per_cm": [3816, 3161, 3151, 3138, 3136, 3128, 3127, 3126, 3121, 3114, 3108, 3108, 3108, 3107, 3104, 3102, 3102, 3101, 3100, 3100, 3093, 3091, 3090, 3090, 3075, 3037, 3030, 3029, 3027, 3026, 3022, 3022, 3021, 3020, 3019, 3019, 2994, 2886, 2128, 1589, 1521, 1516, 1513, 1508, 1505, 1498, 1494, 1493, 1492, 1489, 1486, 1485, 1482, 1481, 1479, 1477, 1474, 1473, 1471, 1467, 1465, 1461, 1459, 1457, 1410, 1405, 1403, 1401, 1383, 1379, 1378, 1375, 1374, 1372, 1372, 1371, 1309, 1266, 1259, 1254, 1254, 1251, 1250, 1248, 1247, 1213, 1195, 1194, 1190, 1055, 1052, 1047, 1043, 1042, 1041, 1039, 1037, 1024, 1006, 986, 955, 952, 950, 946, 944, 923, 920, 918, 916, 913, 911, 909, 908, 905, 879, 811, 796, 785, 779, 753, 727, 685, 667, 637, 592, 576, 545, 531, 523, 510, 498, 496, 486, 483, 479, 476, 468, 466, 454, 452, 445, 437, 403, 398, 383, 380, 368, 368, 365, 364, 363, 349, 344, 326, 314, 309, 302, 301, 296, 294, 285, 278, 274, 272, 260, 256, 253, 238, 233, 221, 214, 208, 203, 187, 184, 171, 165, 143, 137, 134, 121, 115, 104, 99, 95, 88, 79, 73, 66, 60, 58, 47, 41, 28, -18]}, "positions_Å": {"the approximate top": "Al149 2.63 -0.70 15.56; Al168 1.61 1.71 15.66; Al177 6.07 -1.89 15.64; O179 4.25 -1.62 15.64; O199 3.14 0.94 16.10; H201 4.21 1.14 16.99; O211 2.21 -1.26 17.27; H214 1.85 -2.15 17.39; Hf223 4.16 -1.17 18.13; C224 6.79 -1.32 19.77; C225 7.32 -1.37 18.34; C226 8.25 -2.56 18.19; C227 8.05 -0.08 17.98; O228 6.17 -1.52 17.46; H229 7.60 -1.19 20.48; H230 6.10 -0.48 19.92; H231 6.27 -2.25 20.01; H232 9.11 -2.44 18.86; H233 8.63 -2.65 17.17; H234 7.74 -3.49 18.45; H235 7.34 0.74 17.87; H236 8.58 -0.19 17.03; H237 8.78 0.18 18.75; C238 5.12 -5.06 18.82; C239 3.76 -4.37 18.90; C240 3.11 -4.71 20.24; C241 2.85 -4.81 17.76; O242 3.94 -2.96 18.77; H243 5.74 -4.77 19.66; H244 5.00 -6.14 18.83; H245 5.61 -4.76 17.90; H246 2.97 -5.79 20.31; H247 3.75 -4.40 21.07; H248 2.14 -4.23 20.35; H249 1.85 -4.39 17.89; H250 3.27 -4.44 16.82; H251 2.77 -5.89 17.70; C252 5.63 2.10 19.84; C253 4.98 2.29 18.48; C254 3.58 2.88 18.64; C255 5.84 3.22 17.63; O256 4.89 1.01 17.80; H257 5.68 3.06 20.36; H258 5.05 1.40 20.45; H259 6.65 1.72 19.74; H260 2.92 2.15 19.11; H261 3.16 3.15 17.66; H262 3.61 3.78 19.25; H263 5.89 4.21 18.07; H264 6.86 2.83 17.52; H265 5.42 3.29 16.62; C266 1.48 -1.30 20.57; C267 2.76 -0.56 20.95; C268 3.60 -1.37 21.94; C269 2.41 0.79 21.55; O270 3.54 -0.36 19.78; H271 0.86 -1.48 21.45; H272 0.91 -0.70 19.86; H273 1.72 -2.25 20.10; H274 3.03 -1.59 22.85; H275 4.49 -0.80 22.22; H276 3.92 -2.30 21.48; H277 1.84 0.66 22.47; H278 1.80 1.38 20.86; H279 3.31 1.37 21.79", "the product without its by-product": "Al149 2.54 -0.80 15.51; Al168 1.72 1.63 15.77; Al177 6.04 -1.88 15.58; O179 4.20 -1.65 15.58; O199 3.16 0.71 16.32; O211 2.06 -1.35 17.17; H214 1.90 -2.27 17.39; Hf223 4.08 -0.73 17.76; C224 6.78 -1.10 19.69; C225 7.24 -0.99 18.24; C226 8.30 -2.06 17.99; C227 7.77 0.41 17.96; O228 6.10 -1.23 17.34; H229 7.64 -0.91 20.34; H230 6.01 -0.37 19.93; H231 6.40 -2.10 19.90; H232 9.12 -1.92 18.70; H233 8.72 -2.01 16.99; H234 7.89 -3.05 18.15; H235 6.97 1.14 18.10; H236 8.14 0.50 16.94; H237 8.58 0.65 18.65; C238 4.93 -4.37 19.42; C239 3.61 -3.62 19.27; C240 2.84 -3.61 20.58; C241 2.79 -4.29 18.16; O242 3.90 -2.28 18.92; H243 5.51 -3.96 20.25; H244 4.75 -5.43 19.63; H245 5.52 -4.28 18.50; H246 2.60 -4.63 20.90; H247 3.43 -3.13 21.36; H248 1.91 -3.05 20.47; H249 1.76 -3.92 18.14; H250 3.27 -4.15 17.19; H251 2.71 -5.37 18.35; C266 2.69 2.26 19.98; C267 4.11 2.06 19.47; C268 5.12 2.24 20.59; C269 4.40 3.03 18.32; O270 4.21 0.72 19.00; H271 2.56 3.27 20.39; H272 1.97 2.13 19.17; H273 2.46 1.54 20.77; H274 5.05 3.24 21.01; H275 6.13 2.09 20.22; H276 4.93 1.52 21.39; H277 4.37 4.06 18.68; H278 3.66 2.91 17.53; H279 5.39 2.83 17.90"}, "notes_on_the_results": {"doubts": ["By the path's start, O158–H216 parted too. The energies include that."]}}, {"sort": "scission of its Hf–OtBu bond", "equation": "Hf(OtBu)₄ → Hf(OtBu)₃* + OtBu*", "reacting_bonds": {"where_the_path's_search_began": "with the molecule's Hf brought to an OH bonded to one Al, and its O to an Al atom bonded to four O, across the bond between those", "bonds_to_form": ["Hf223–O205", "O228–Al167"], "bonds_to_break": ["Hf223–O228"], "bonds_free_to_break_or_stay": ["O205–Al167"]}, "outcome": "Two saddles were found on the path. The product has a lower form, which a learned potential found and DFT relaxed, and the way to it wasn't calculated. The reaction energy is that form's.", "doubts": ["Some of these results are doubtful; see the notes after them."], "values": [{"quantity": "barrier, from the bound molecule to the highest saddle", "eV": {"r²SCAN+rVV10": 0.89, "HSE06-D3(BJ)": 0.86, "optB88-vdW": 0.93, "rev-vdW-DF2": 0.92, "ωB97M-V": 0.99}, "agreement": "The slab's 5 methods with dispersion span 0.13 eV, or 15% of r²SCAN+rVV10's value."}, {"quantity": "energy of the highest saddle, from the reactants apart", "eV": {"r²SCAN+rVV10": -1.37, "HSE06-D3(BJ)": -1.29, "optB88-vdW": -1.38, "rev-vdW-DF2": -0.83, "ωB97M-V": -1.42}, "agreement": "The slab's 5 methods with dispersion agree on the sign, and span 0.59 eV, or 43% of r²SCAN+rVV10's value."}, {"quantity": "reaction energy with all the products on the surface, from the reactants apart", "eV": {"r²SCAN+rVV10": -2.06, "HSE06-D3(BJ)": -2.01, "optB88-vdW": -2.16, "rev-vdW-DF2": -1.59, "ωB97M-V": -2.15}, "agreement": "The slab's 5 methods with dispersion agree on the sign, and span 0.57 eV, or 28% of r²SCAN+rVV10's value."}], "notes": ["Where two minima follow each other on the path, the saddle between them wasn't located. They can differ in conformation or in bonding."], "states": [{"state": "saddle 1", "is": "a saddle", "energy_eV": -1.37, "lengths_Å": {"Hf223–O205": 2.26, "O228–Al167": 1.8, "Hf223–O228": 2.29, "O205–Al167": 1.78}, "angles_deg": {"O228–Hf223–O205": 65, "Al167–O205–Hf223": 100, "Hf223–O228–Al167": 98, "O205–Al167–O228": 86}, "imaginary_wavenumber_per_cm": 107, "bonded_neighbours_Å": {"Al167": "O173 1.77, O205 1.78, O228 1.80, O200 1.82", "O205": "H207 0.98, Al167 1.78, Hf223 2.26", "Hf223": "O270 1.93, O242 1.93, O256 1.94, O205 2.26, O228 2.29, O212 2.41", "O228": "C225 1.45, Al167 1.80, Hf223 2.29"}, "bader_charges_e": {"Al167": 2.58, "O205": -1.46, "Hf223": 2.69, "O228": -1.39, "sum over the atoms from the gas": -0.07}, "gap_eV": {"r²SCAN+rVV10": 3.98, "HSE06-D3(BJ)": 4.95}, "dipole_e_Å": -0.26, "other_bonds_since_the_reactants": "O212–Hf223 formed, and Al150–O157 and O154–Al167 parted"}, {"state": "the settled product", "bonded_neighbours_Å": {"Al167": "O205 1.71, O228 1.72, O173 1.79, O200 1.84", "O205": "Al167 1.71, Hf223 2.02", "Hf223": "O242 1.91, O270 1.96, O205 2.02, O256 2.03, O212 2.35", "O228": "C225 1.43, Al167 1.72"}, "bader_charges_e": {"Al167": 2.58, "O205": -1.53, "Hf223": 2.68, "O228": -1.42}, "gap_eV": {"r²SCAN+rVV10": 4.2, "HSE06-D3(BJ)": 5.2}, "dipole_e_Å": -0.11}], "notes_on_the_results": {"doubts": ["By the path's end, O205–H207 parted too. The energies include that.", "At saddle 1 none of the step's own bonds is clearly forming or breaking: each is either well beyond a bond's length or little changed by the unstable mode, in which H207 moves most. So it's either a very loose saddle or that of another motion on the way, such as a group's turning. Values that rest on it are this path's, and a better path may lie lower."]}}], "rates": {"about": "Rates are by transition-state theory, from each named method's energies on r²SCAN+rVV10's structures, with a value for each temperature. The spread is the range of the methods' logarithms. rev-vdW-DF2 and optB88-vdW are close kin, so their agreement shows little. Gases are ideal, with their translation, rigid rotation, symmetry number and spin. Calculated vibrations are r²SCAN+rVV10's harmonic ones, of the whole molecule and of the surface's light atoms that it engages. A small imaginary one counts as real, and any under 50 cm⁻¹ is raised to that. Estimated vibrations come from a rule of ours, which turns a gas's rigid motions into soft vibrations and is fitted to calculated ones, so their prefactors are only typical ones. On 919 calculated states, most of them outside that fit, it misses the free energy's thermal part by 12% on average (about 13-fold in a rate at 280 °C), and by far more with bulky ligands, so it's shifted to match a like calculated state where there is one. Every site is taken to cover 0.2 nm², to match the calculated one, to ignore its neighbours and to trap each molecule that strikes it while it's empty. Desorption follows from that by detailed balance. “At once” marks a constant over kT/h, about 10¹³ s⁻¹, where this theory fails and no spread is given. A reaction's rate is how fast an unreacted site is converted for good, if that were its only reaction. A product can fall back until its by-product leaves, or until a further step uses it up, which is assumed to take a second. Only the time that a site spends unreacted is counted, so a rate can exceed that step's. The rate includes the wait for a molecule, so it can't exceed the collisions, and methods that all reach that limit may still differ on the barrier. Tunnelling, other conformers and a weakly bound molecule's free gliding are left out, so the spread isn't the whole error. These are single steps on an ideal face, and not rates of growth.", "celsius": [150, 250, 350, 450], "gas_pressure_Pa": 10, "log10_collisions_with_a_site_per_second": [4.1, 4.0, 4.0, 4.0], "the_whole_molecule": {"vibrations": "calculated", "entropy_of_adsorption_J_per_mol_K_at_250_C_and_1_bar": -328, "desorption": {"log10_prefactor_per_second_at_250_C": 24.9, "arrhenius_activation_energy_eV_at_250_C": {"r²SCAN+rVV10": 2.13, "rev-vdW-DF2": 1.62, "optB88-vdW": 2.19, "HSE06-D3(BJ)": 2.03, "ωB97M-V": 2.29}, "log10_rate_constant_per_second": {"r²SCAN+rVV10": [-0.4, 4.4, 7.7, 10.1], "rev-vdW-DF2": [5.6, 9.3, 11.8, "at once"], "optB88-vdW": [-1.2, 3.8, 7.2, 9.6], "HSE06-D3(BJ)": [0.8, 5.4, 8.5, 10.8], "ωB97M-V": [-2.3, 2.9, 6.4, 8.9], "spread": [7.9, 6.4, 5.4, null]}}, "log10_share_of_sites_taken_if_it_did_not_react": {"r²SCAN+rVV10": [0.0, -0.5, -3.7, -6.1], "rev-vdW-DF2": [-1.5, -5.3, -7.8, -9.6], "optB88-vdW": [0.0, -0.2, -3.2, -5.7], "HSE06-D3(BJ)": [0.0, -1.4, -4.5, -6.8], "ωB97M-V": [0.0, 0.0, -2.4, -5.0], "spread": [1.5, 5.3, 5.4, 4.6]}}, "reactions": [{"equation": "O–H* + Hf(OtBu)₄ → O–Hf(OtBu)₃* + tBuOH", "note": "An approximate top stands in for its transition state, so its rate is rough.", "vibrations": "calculated", "over_its_transition_state_from_the_bound_molecule": {"log10_prefactor_per_second_at_250_C": 12.3, "arrhenius_activation_energy_eV_at_250_C": {"r²SCAN+rVV10": 0.21, "rev-vdW-DF2": 0.23, "optB88-vdW": 0.21, "HSE06-D3(BJ)": 0.19, "ωB97M-V": 0.18}, "log10_rate_constant_per_second": {"r²SCAN+rVV10": [9.7, 10.2, 10.5, 10.8], "rev-vdW-DF2": [9.5, 10.0, 10.4, 10.6], "optB88-vdW": [9.8, 10.3, 10.6, 10.8], "HSE06-D3(BJ)": [10.0, 10.4, 10.7, 10.9], "ωB97M-V": [10.1, 10.5, 10.8, 11.0], "spread": [0.6, 0.5, 0.4, 0.4]}}, "log10_reverse_rate_constant_per_second": {"r²SCAN+rVV10": [9.8, 10.3, 10.7, 10.9], "rev-vdW-DF2": [10.0, 10.5, 10.8, 11.0], "optB88-vdW": [9.6, 10.2, 10.6, 10.8], "HSE06-D3(BJ)": [10.0, 10.5, 10.8, 11.1], "ωB97M-V": [9.0, 9.6, 10.1, 10.4], "spread": [1.0, 0.9, 0.7, 0.7]}, "desorption_of_its_by_product": {"log10_prefactor_per_second_at_250_C": 19.1, "arrhenius_activation_energy_eV_at_250_C": {"r²SCAN+rVV10": 0.64, "optB88-vdW": 0.71, "ωB97M-V": 0.73}, "log10_rate_constant_per_second": {"r²SCAN+rVV10": [11.5, 12.9, "at once", "at once"], "rev-vdW-DF2": ["at once", "at once", "at once", "at once"], "optB88-vdW": [10.6, 12.2, "at once", "at once"], "HSE06-D3(BJ)": ["at once", "at once", "at once", "at once"], "ωB97M-V": [10.4, 12.1, "at once", "at once"]}}, "log10_chance_that_a_colliding_molecule_reacts_before_it_leaves": {"r²SCAN+rVV10": [0.0, 0.0, 0.0, -0.1], "rev-vdW-DF2": [0.0, -0.1, -1.4, -2.9], "optB88-vdW": [0.0, 0.0, 0.0, 0.0], "HSE06-D3(BJ)": [0.0, 0.0, 0.0, -0.2], "ωB97M-V": [0.0, 0.0, 0.0, 0.0], "spread": [0.0, 0.1, 1.4, 2.9]}, "log10_rate_per_site_per_second_if_it_were_the_only_reaction": {"r²SCAN+rVV10": [4.1, 4.0, 4.0, 3.9], "rev-vdW-DF2": [4.1, 4.0, 2.6, 1.0], "optB88-vdW": [4.1, 4.0, 4.0, 3.9], "HSE06-D3(BJ)": [4.1, 4.0, 4.0, 3.7], "ωB97M-V": [4.1, 4.0, 4.0, 4.0], "spread": [0.0, 0.0, 1.4, 3.0]}}, {"equation": "Hf(OtBu)₄ → Hf(OtBu)₃* + OtBu*", "note": "By r²SCAN+rVV10 at 150 °C its product mostly falls back, so its rate rests on the assumed further step, and would be higher if that is quicker.", "vibrations": "calculated and estimated", "over_its_transition_state_from_the_bound_molecule": {"log10_prefactor_per_second_at_250_C": 14.5, "log10_rate_constant_per_second": {"r²SCAN+rVV10": [3.9, 5.9, 7.3, 8.3], "rev-vdW-DF2": [3.4, 5.5, 7.0, 8.0], "optB88-vdW": [3.3, 5.4, 6.9, 7.9], "HSE06-D3(BJ)": [4.2, 6.1, 7.5, 8.5], "ωB97M-V": [2.6, 4.9, 6.4, 7.5], "spread": [1.6, 1.2, 1.1, 1.0]}}, "log10_rate_per_site_per_second_if_it_were_the_only_reaction": {"r²SCAN+rVV10": [-0.4, -0.6, -3.6, -5.8], "rev-vdW-DF2": [-1.5, -5.0, -7.3, -9.1], "optB88-vdW": [0.1, 0.1, -2.7, -5.1], "HSE06-D3(BJ)": [0.2, -1.0, -4.0, -6.1], "ωB97M-V": [-1.3, -0.8, -2.9, -5.2], "spread": [1.7, 5.1, 4.6, 4.0]}}]}, "notes_on_the_results": {"doubts": ["One of the face's protons moved to, or well towards, another atom under the bound molecule. The binding includes that, and no barrier to it was searched for."]}, "run_times": ["placing of the adsorbate's starts, by geometry alone: 13 s on 4 vCPUs (AMD EPYC).", "relaxations with a learned potential, and not DFT, 2 runs (279 atoms): 4 to 188 s each on one shared H100.", "anneals by molecular dynamics, and relaxations with a learned potential, and not DFT, 3 runs (264 to 279 atoms): 51 to 54 s each on one shared H100.", "search for poses with the learned potential PET-MAD-S 1.6.0 and D3 (279 atoms): 5,678 s on 16 vCPUs (AMD EPYC).", "r²SCAN+rVV10 relaxation, with the learned potential PET-MAD choosing the steps, 14 runs (222 to 279 atoms): 76 to 479 s each on 16 vCPUs (AMD EPYC).", "r²SCAN+rVV10 single point, with a search for lower electronic states, 17 runs (222 to 279 atoms): 105 to 382 s each on 16 vCPUs (AMD EPYC).", "r²SCAN+rVV10 relaxation of a molecule in the DFT code, with the learned potential PET-MAD choosing the steps (57 atoms): 172 s on 16 vCPUs (AMD EPYC).", "r²SCAN+rVV10 single point of a molecule in the DFT code, with a search for lower electronic states (57 atoms): 72 s on 16 vCPUs (AMD EPYC).", "search for the step's paths with the learned potential PET-MAD and D3(BJ) (279 atoms): 16,528 s on 16 vCPUs (AMD EPYC).", "first guesses at the step's saddles with the learned potential PET-MAD and D3(BJ), 2 runs (279 atoms): 1,711 to 1,757 s each on 16 vCPUs (AMD EPYC, Intel Xeon).", "searches for saddles and their ends with a learned potential, and not DFT, 6 runs (279 atoms): 53 to 780 s each on one shared H100.", "turning groups about their bonds, with no energies, 2 runs: 5 to 6 s each on 4 vCPUs (AMD EPYC).", "checks of the proposed structures with the learned potential PET-MAD and D3(BJ), 2 runs (279 atoms): 1,917 to 11,016 s each on 8 vCPUs (AMD EPYC).", "search for the step's paths with the learned potential PET-MAD and D3(BJ) (279 atoms): 26,756 s on 32 vCPUs (AMD EPYC).", "r²SCAN+rVV10 search for saddles and their ends in the DFT code, with the learned potential PET-MAD choosing the steps, 2 runs (279 atoms): 4,685 to 15,606 s each on 16 vCPUs (AMD EPYC, Intel Xeon).", "r²SCAN+rVV10 relaxation of a molecule in the DFT code, with the learned potential PET-MAD choosing the steps (15 atoms): 101 s on 8 vCPUs (Intel Xeon).", "r²SCAN+rVV10 single point of a molecule in the DFT code, with a search for lower electronic states (15 atoms): 129 s on 8 vCPUs (Intel Xeon).", "rev-vdW-DF2 single point of a molecule in the DFT code, with a search for lower electronic states (57 atoms): 38 s on 16 vCPUs (AMD EPYC).", "optB88-vdW single point of a molecule in the DFT code, with a search for lower electronic states (57 atoms): 37 s on 16 vCPUs (AMD EPYC).", "HSE06-D3(BJ) single point of a molecule in the DFT code, with a search for lower electronic states (57 atoms): 13 s on one H200.", "ωB97M-V single point of a molecule in the DFT code, with a search for lower electronic states (57 atoms): 29 s on one H200.", "rev-vdW-DF2 single point of a molecule in the DFT code, with a search for lower electronic states (15 atoms): 37 s on 8 vCPUs (AMD EPYC).", "optB88-vdW single point of a molecule in the DFT code, with a search for lower electronic states (15 atoms): 92 s on 8 vCPUs (Intel Xeon).", "HSE06-D3(BJ) single point of a molecule in the DFT code, with a search for lower electronic states (15 atoms): 119 s on 8 vCPUs (Intel Xeon).", "ωB97M-V single point of a molecule in the DFT code, with a search for lower electronic states (15 atoms): 139 s on 8 vCPUs (Intel Xeon).", "rev-vdW-DF2 single point, with a search for lower electronic states, 3 runs (222 to 279 atoms): 118 to 276 s each on 16 vCPUs (AMD EPYC, Intel Xeon).", "optB88-vdW single point, with a search for lower electronic states, 3 runs (222 to 279 atoms): 100 to 171 s each on 16 vCPUs (AMD EPYC).", "HSE06-D3(BJ) single point, with a search for lower electronic states, 3 runs (222 to 279 atoms): 18 to 27 s each on one H200.", "ωB97M-V single point, with a search for lower electronic states, 3 runs (222 to 279 atoms): 64 to 97 s each on one H200.", "rev-vdW-DF2 single points on 4 structures in the DFT code, with a search for lower electronic states, 2 runs (279 atoms): 468 to 1,188 s each on 16 vCPUs (AMD EPYC).", "optB88-vdW single points on 4 structures in the DFT code, with a search for lower electronic states, 2 runs (279 atoms): 635 to 636 s each on 16 vCPUs (AMD EPYC).", "HSE06-D3(BJ) single points on 4 structures in the DFT code, with a search for lower electronic states, 2 runs (279 atoms): 82 to 98 s each on one H200.", "ωB97M-V single points on 4 structures in the DFT code, with a search for lower electronic states, 2 runs (279 atoms): 285 to 306 s each on one H200.", "r²SCAN+rVV10 force constants by finite differences in the DFT code, 29 runs (57 to 279 atoms): 677 to 3,984 s each on 16 vCPUs (AMD EPYC, Intel Xeon).", "r²SCAN+rVV10 force constants by finite differences in the DFT code (15 atoms): 651 s on 8 vCPUs (AMD EPYC).", "r²SCAN+rVV10 single point, with a search for lower electronic states, 4 runs (222 to 279 atoms): 132 to 529 s each on 32 vCPUs (AMD EPYC, Intel Xeon).", "r²SCAN+rVV10 relaxation, with the learned potential PET-MAD choosing the steps, 3 runs (222 to 279 atoms): 57 to 354 s each on 32 vCPUs (AMD EPYC, Intel Xeon).", "r²SCAN+rVV10 force constants by finite differences in the DFT code, 16 runs (222 to 279 atoms): 1,041 to 3,472 s each on 32 vCPUs (AMD EPYC, Intel Xeon).", "rev-vdW-DF2 single point, with a search for lower electronic states, 3 runs (264 to 279 atoms): 69 to 387 s each on 32 vCPUs (AMD EPYC, Intel Xeon).", "optB88-vdW single point, with a search for lower electronic states, 3 runs (264 to 279 atoms): 89 to 129 s each on 32 vCPUs (AMD EPYC).", "HSE06-D3(BJ) single point, with a search for lower electronic states, 3 runs (264 to 279 atoms): 27 to 29 s each on one H100.", "ωB97M-V single point, with a search for lower electronic states, 3 runs (264 to 279 atoms): 68 to 100 s each on one H100."]}